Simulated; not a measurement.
{"formula": "YbPb", "space_group": "P4/mmm", "property": "surface energy and work function", "of": {"face": "(1 0 1)", "termination": "YbPb, with YbPb at 2.78 Å beneath it as cut"}, "method": {"name": "r²SCAN on a slab", "program": "dft", "known_error": "In our r²SCAN tests, work functions were 0.2 eV too low on average and up to 0.7 (37 faces of 16 crystals), and five elements' mean surface energies within 21% of measurement; compounds' are untested."}, "notes": ["The surface stress is rough: in our test on one face of a metal, it went from 0.8 to 1.9 N/m with the mesh and the thickness.", "The cut breaks 19.7 Yb–Pb (3.36 Å), 4.9 Pb–Pb (3.57 Å) and 4.9 Yb–Yb (3.57 Å) bonds per nm², for the two new faces together.", "The slab is bare and stoichiometric. A learned potential (PET-OMat) chose its cut and starting positions, from which r²SCAN relaxed it. A reconstruction may have been missed, and no other thickness was tried.", "The values leave out spin–orbit coupling.", "The remaining notes are on the crystal's structure and ground state.", "r²SCAN binds trivalent Yb too weakly, by about 0.6 eV for each Yb atom beyond its usual error, and divalent YbCl₂ by 0.4, in our tests against measurement. It also puts Yb's filled 4f levels too high, which narrows the gap of a compound of divalent Yb or closes it."], "caution": "The crystal's structure or ground state is in some doubt; see the notes after the results.", "values": {"surface_energy_J_per_m2": 0.63, "work_function_eV": 3.64, "tensile_surface_stress_averaged_over_directions_N_per_m": 1.2, "outer_atoms_move_out_from_slab_middle_A": {"Yb": -0.03, "Pb": 0.1}}, "structure": {"cell": {"a": 3.571, "c": 4.44}, "sites": [["Yb", "1a", 0, 0, 0], ["Pb", "1d", 0.5, 0.5, 0.5]], "relaxed_in": "r²SCAN", "starting_structure": "a measured one from the Crystallography Open Database", "slab": {"atoms": 12, "thickness_A": 16.7, "surface_cell": {"a": 3.57, "b": 5.7, "gamma": 90.0}}}, "ground_state": {"method": "r²SCAN", "program": "dft", "energy_above_hull_meV_per_atom": 0, "magnetic_order": "none"}, "notes_on_the_results": {"notes": ["The remaining notes are on the crystal's structure and ground state.", "Learned potentials relaxed some other structures of this formula and put them higher, and DFT didn't calculate them, so one may still be lower.", "Spin–orbit coupling takes the ground state's density of states at the Fermi level from 0.65 to 1.14 per eV per atom. So large a change may come from a sharp peak, and is then unreliable."]}, "run_times": {"this_property": ["The learned potential PET-OMat, first guess at the structure, which DFT may not use (2 atoms): 11 s on 4 vCPUs (AMD EPYC).", "The learned potential PET-OMat, screening and relaxations of candidate slabs, 3 runs (at most 112 atoms): from 22 s (1 face) to 47 s (12 faces) on 16 vCPUs (AMD EPYC), summing to 92 s.", "r²SCAN relaxation in a fixed cell, 5 runs (cell with vacuum): from 12 s (8 atoms, 121 k-points, 4 steps) to 29 s (16 atoms, 66 k-points, 5 steps) on 16 vCPUs (AMD EPYC), summing to 1.9 min.", "r²SCAN single point, 4 runs (cell with vacuum): from 26 s (12 atoms, 160 k-points) to 30 s (16 atoms, 112 k-points) on 16 vCPUs (AMD EPYC), summing to 1.8 min.", "r²SCAN single point, 6 runs: from 12 s (2 atoms, 3,840 k-points) to 43 s (8 atoms, 256 k-points, cell with vacuum) on 4 vCPUs (AMD EPYC), summing to 2.9 min.", "Together these used 96 vCPU-minutes.", "These runs were for 5 cuts of its faces together."]}}